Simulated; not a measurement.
{"formula": "Sc4C3", "space_group": "I-43d", "property": "point defect", "of": {"defect": "Hf on Sc's site"}, "method": {"name": "r²SCAN supercell at one k-point, searched from several starting structures in PBEsol, corrected for its size, and set against HSE06's band edges", "program": "VASP 6.6.1, with our DFT code for the band edges and the permittivity, and pydefect 0.10.1 for the correction", "known_error": "Twenty donors' levels were 0.15 eV from measured ones on average, but the seven deeper than 0.1 eV were 0.4 off and the worst 1.4; formation energies were 0.5 eV off for Schottky and Frenkel pairs, nearly all in halides, and a like calculation of neutral oxygen vacancies was 0.8 eV off."}, "notes": ["Charges from +1 to −1 were calculated, in a supercell of 56 atoms whose images lie 10.2 Å apart. There, at one mean-value k-point, away from Γ, VASP relaxed eight defect structures with PBEsol, and then, with r²SCAN, the best at each charge that the defect held. A relaxation stops, often at its first step in the second functional, once it is predicted to gain under 4 meV more in the first or 8 meV in the second, and that gain is counted. One that runs out of steps may have up to 50 meV left. The size correction (after Kumagai and Oba) uses a static permittivity of 52.", "Where Hf has a partly filled d or f shell, its levels are less sure, since r²SCAN misplaces such a shell.", "A DX centre isn't ruled out, since the search has missed that deep state of charge −1 in other such donors. Only the nearest neighbours are listed, so longer bonds may be left out.", "The remaining notes are on the crystal's structure and ground state.", "In an intermetallic compound, boride, carbide or silicide of a transition metal, the gap in r²SCAN can be too wide as well as too narrow."], "caution": "Some of these results are doubtful; see the notes after them.", "structure": {"cell": {"a": 7.203}, "sites": [["Sc", "16c", 0.0491, 0.0491, 0.0491], ["C", "12a", 0.375, 0, 0.25]], "relaxed_in": "r²SCAN", "starting_structure": "a calculated one from the Materials Project"}, "values": {"host_band_gap_eV": 1.01, "stable_charges": [1, 0], "further_charges_may_be_stable": true, "transition_levels": [{"charges": "+1/0", "above_valence_band_eV": 1.01, "below_conduction_band_eV": 0.0, "kind": "shallow donor"}], "formation_energy_with_fermi_level_at_valence_band_top_eV": {"+1": 0.36, "0": 1.37}, "formation_energy_with_fermi_level_in_mid_gap_eV": 0.87, "growth_for_these_energies": {"favours_the_defect": "most", "chemical_potentials_from_elements_at_0_K_eV": {"Hf": -1.16, "Sc": -0.36}, "in_equilibrium_with": ["solid HfC from the Materials Project", "solid Sc₂C (structure by analogy)"]}}, "ground_state": {"method": "r²SCAN", "program": "our DFT code", "energy_above_hull_meV_per_atom": 0, "magnetic_order": "none"}, "notes_on_the_results": {"notes": ["Aligned by the mean electrostatic potential, HSE06's valence-band top lies 0.16 eV below r²SCAN's, and its conduction-band bottom 0.27 eV above r²SCAN's, whose gap is 0.58 eV with the supercell's settings. Unless it is said below, a deep level stays put while those edges move, so its depth changes by that edge's shift.", "The level (+1/0) is shallow: no deeper state of its electron was found by a search that began in PBEsol, and a hydrogen-like model with a calculated band mass of 0.38 free-electron masses binds it by under 0.01 eV.", "At a charge of +1, it has 3 C at 2.20 Å, where Sc had 3 C at 2.25 Å.", "With the Fermi level at the valence-band top, the formation energy is 2.69 eV at a charge of −1. By these runs that charge is never stable, and in a larger cell the defect may not keep it."]}, "run_times": {"this_property": ["Our DFT code, r²SCAN single point (14 atoms, 4×4×4 k-mesh): 8 s on 4 vCPUs (AMD EPYC).", "Our DFT code, HSE06 single point with band energies (14 atoms, 5×5×5 k-mesh, bands at 2 k-points): 63 s on 16 vCPUs (AMD EPYC).", "Our DFT code, r²SCAN single point with band energies (14 atoms, 5×5×5 k-mesh, bands at 4 k-points): 8 s on 4 vCPUs (AMD EPYC).", "Our DFT code, r²SCAN DFPT Γ-point phonons, permittivity and Born charges with their ground state (14 atoms, 6×6×6 k-mesh, 10×10×10 k-mesh for the density and further k-points of its own for the field's response): 57 s on 16 vCPUs (AMD EPYC).", "pydefect, finite-size charge corrections, 8 runs: 2 s each on 4 vCPUs (AMD EPYC), summing to 16 s.", "Its runs, timed or not, include those on the perfect crystal, and any on an element, but not those behind its hull of competing phases."]}}